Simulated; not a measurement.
{"material": "amorphous SiO₂/largely crystalline HfO₂ with an oxide layer of 75% Ga and 25% C", "family": "dipole layers between amorphous silica and largely crystalline hafnia", "design": {"dopant": "C", "codopant": "Ga", "share": 75}, "added_cations_1e14_per_cm2": {"C": 1.81, "Ga": 5.44}, "method": "Learned potentials made this structure. NEP89 quenched the two films, and PET-MAD relaxed them, and then, with every mass set to 25 u, melted the middle of the stack at 5000 K, held it at 3200 K for 4.5 ps, cooled it to 1400 K in 9 ps and then to 100 K, and relaxed it. r²SCAN at 500 eV (PAW, Γ point, dipole correction) then relaxed it for up to 12 steps, towards 0.12 eV/Å. Atoms tagged 0 stayed where the potentials put them, and those tagged 2 moved as one body. The undoped stacks' and crystalline oxides' values were calculated beforehand in the DFT code, with the same PAW files. A threshold shift is the vacuum step of a blank, which is the same stack with a layer of HfO₂, less this stack's. In trials with C alone, no chain of bonds joined the silica to the hafnia in 12 of 16 cells. The shift of such a cell is that of two separate faces with the oxide between them, and not of a bonded gate stack. About half of the carbon was free CO₂.", "check_against_measurements": "This method missed its check: for six elements, differences between mean shifts were 0.32 V off, where 0.25 was allowed and predicting no change gives 0.44. That supports a large change's direction, and not its size. The other quantities are unchecked. No measured shift was compared for C. No measured shift was compared for Ga.", "limits": "There is no silicon channel, gate metal or fixed charge, and the layer was put at the interface by hand. The potentials have no explicit long-range electrostatics. PET-MAD's energies favour large dipoles more than r²SCAN's do, so it probably exaggerates differences between layers. The slab's free faces can set its gap. The melt's height is fixed by an assumed volume for each oxide, which the added thickness mostly repeats.", "note": "This is one small glass. Its step scatters from glass to glass by 0.6 to 1.2 V, depending on the layer, so only the mean of many is a prediction. A state's shares are as the DFT code divides it among the atoms, and another division would give other shares.", "zero_of_the_shifts": "The blank only adds HfO₂ to HfO₂, which should shift nothing, yet its vacuum step lies 0.26 ± 0.05 V from that of the stack with no layer, for an unknown cause. So the zero of these shifts is unsure by about that much, and those from the blank were mostly more negative than the measured ones.", "threshold_shift_of_all_cells_V": {"mean": 0.051, "standard_error": 0.082, "cells": 126, "mean_from_the_stack_with_no_layer": 0.314}, "r2SCAN": {"vacuum_step_hafnia_less_silica_eV": -2.13, "slab_gap_eV": 3.74, "highest_filled_state_shares": {"O": 0.95, "Si": 0.0, "Hf": 0.05, "C": 0.0, "Ga": 0.0}, "lowest_empty_state_shares": {"O": 0.42, "Si": 0.0, "Hf": 0.57, "C": 0.0, "Ga": 0.0}, "threshold_shift_V": 0.435, "largest_force_left_eV_per_angstrom": 0.124, "dopants": {"C": {"effective_coordination_number": 2.92, "oxygen_bond_angstrom": 1.277, "share_of_its_oxygens_on_Si": 0.0, "share_of_its_oxygens_on_Hf": 0.83}, "Ga": {"effective_coordination_number": 4.08, "oxygen_bond_angstrom": 1.875, "share_of_its_oxygens_on_Si": 0.53, "share_of_its_oxygens_on_Hf": 0.42}}, "Si_O_Si_bridges": 41, "oxygens_on_one_Si": 14, "O_O_bonds": 0}, "structure_from_the_learned_potentials": {"cell_angstrom": [10.5, 10.5, 29.0], "elements": "O O O O O Si Si O O O O O O O Si O O Si O O O Si Si Si Si O O Si O O O Si O Si O O O O O O O Si O O O Si O Si O O Si Si O O Si O Si O O Si Si O O O Si O Si O O Si O Si O O O O Hf Hf O Hf Hf O O O O O O O O Hf O O Hf Hf O Hf O Hf Hf O O O Hf O Hf Hf O Hf O Hf O O O O Hf O Hf Hf O Hf O Hf O Hf O O O O O O O O O O O O O O O Hf Hf Hf O O O C O Ga O Ga Ga O O Ga Ga Ga O O O O O O O C O", "tags": "000100001100000111100001011101001111100100100110101111101101001110011110211212212211111222212122211111211222112122121222111211122212112221212112111111111111111111111", "positions_angstrom": [[8.595, 2.858, 5.387], [7.49, 2.323, 7.697], [4.572, 2.184, 7.981], [3.702, 5.355, 13.346], [8.938, 7.068, 8.638], [7.246, 3.088, 6.288], [4.482, 1.883, 6.392], [7.182, 4.684, 6.571], [1.913, 9.258, 17.438], [5.185, 10.276, 9.336], [0.291, 10.341, 8.051], [3.583, 8.041, 5.935], [9.866, 8.601, 6.345], [5.073, 6.066, 6.499], [10.054, 2.414, 5.989], [8.32, 3.336, 12.181], [1.978, 6.811, 11.894], [4.828, 1.406, 9.39], [0.139, 2.111, 13.489], [5.875, 2.416, 5.708], [7.478, 7.368, 6.537], [3.532, 6.531, 6.539], [8.811, 2.454, 8.619], [3.205, 7.891, 11.87], [6.568, 6.095, 7.074], [8.992, 3.676, 9.617], [3.27, 1.027, 9.89], [0.026, 0.526, 14.03], [2.935, 6.519, 8.06], [3.259, 4.798, 10.344], [10.207, 0.818, 5.651], [3.209, 9.513, 6.523], [2.612, 3.251, 12.354], [9.677, 9.033, 11.967], [6.234, 9.53, 14.63], [0.234, 9.891, 12.893], [8.946, 1.136, 9.521], [2.65, 5.409, 5.725], [6.499, 6.269, 8.695], [5.902, 2.222, 10.237], [4.184, 0.282, 6.147], [2.167, 3.931, 6.266], [1.007, 6.022, 9.637], [8.343, 9.506, 8.164], [10.048, 2.59, 7.599], [7.703, 6.703, 9.669], [6.458, 6.742, 13.022], [9.527, 10.202, 9.061], [8.018, 5.599, 10.794], [0.786, 3.398, 5.563], [3.665, 4.423, 11.953], [6.823, 9.998, 13.173], [9.884, 9.507, 10.442], [2.917, 9.019, 10.726], [0.604, 6.345, 11.192], [2.064, 4.099, 7.901], [3.569, 9.926, 9.564], [9.704, 2.829, 15.88], [1.741, 9.798, 5.927], [8.975, 4.346, 11.062], [8.673, 8.107, 7.369], [3.147, 9.31, 8.125], [10.031, 7.446, 11.764], [4.554, 7.145, 11.305], [6.014, 7.695, 11.785], [3.262, 2.797, 5.862], [2.335, 5.307, 8.972], [7.092, 7.87, 10.578], [3.692, 10.024, 15.908], [2.21, 10.476, 16.403], [8.253, 9.317, 12.674], [0.245, 10.005, 6.461], [3.815, 2.738, 23.546], [1.999, 3.025, 19.248], [0.515, 4.612, 17.974], [1.374, 2.738, 23.607], [8.675, 0.591, 19.588], [2.523, 4.487, 23.181], [9.023, 7.987, 21.592], [9.546, 5.963, 18.032], [10.435, 6.236, 22.082], [9.064, 9.742, 23.543], [3.081, 5.063, 17.455], [10.412, 7.858, 17.765], [1.366, 6.19, 15.178], [2.491, 9.919, 19.909], [9.909, 1.585, 18.074], [9.063, 2.741, 23.545], [6.622, 2.739, 23.6], [2.522, 0.987, 23.18], [6.303, 0.99, 21.782], [7.961, 4.82, 17.556], [7.769, 4.489, 23.174], [0.868, 2.798, 17.187], [1.374, 9.735, 23.605], [10.436, 2.739, 22.077], [9.026, 0.995, 21.589], [6.003, 1.803, 18.33], [8.601, 1.151, 16.478], [7.456, 0.392, 17.996], [0.068, 4.734, 14.113], [5.263, 4.858, 15.386], [2.522, 7.986, 23.183], [7.41, 9.701, 20.236], [3.966, 8.553, 17.683], [5.184, 6.239, 22.072], [6.299, 4.49, 21.783], [7.77, 7.988, 23.175], [5.756, 9.25, 12.184], [3.348, 5.493, 15.553], [3.775, 0.99, 21.595], [7.481, 4.212, 14.511], [6.623, 6.24, 23.598], [3.816, 9.742, 23.552], [7.089, 7.832, 19.676], [3.774, 7.993, 21.596], [1.302, 8.465, 19.35], [7.772, 0.99, 23.172], [1.051, 0.988, 21.791], [10.438, 9.737, 22.076], [5.744, 3.844, 17.996], [6.951, 4.55, 19.449], [10.238, 9.752, 19.932], [5.185, 2.739, 22.074], [4.533, 0.382, 18.379], [4.831, 2.469, 19.957], [2.081, 3.529, 15.507], [1.049, 4.49, 21.795], [1.376, 6.236, 23.613], [3.818, 6.239, 23.549], [5.697, 8.308, 18.43], [6.623, 9.74, 23.6], [5.795, 6.156, 20.016], [8.323, 6.131, 19.613], [9.02, 4.495, 21.59], [3.772, 4.493, 21.593], [9.064, 6.238, 23.554], [6.872, 2.2, 16.406], [1.051, 7.983, 21.794], [3.15, 1.276, 19.524], [5.184, 9.74, 22.077], [2.191, 5.104, 19.166], [2.906, 7.254, 18.861], [6.3, 7.99, 21.784], [7.54, 2.506, 19.598], [9.348, 8.572, 17.424], [10.409, 4.895, 11.589], [6.73, 4.075, 16.297], [0.597, 6.363, 19.785], [1.547, 3.312, 13.779], [9.1, 3.42, 14.124], [6.771, 1.097, 12.983], [9.048, 0.481, 14.658], [6.54, 2.488, 11.885], [4.521, 8.865, 14.66], [5.937, 5.12, 13.642], [2.238, 1.295, 17.375], [1.177, 0.339, 15.197], [8.251, 7.958, 17.702], [3.351, 8.485, 13.35], [4.087, 7.434, 15.959], [5.33, 3.945, 12.223], [9.743, 5.925, 15.815], [0.226, 5.65, 15.08], [9.491, 9.664, 16.888]]}, "structure_after_r2SCAN": {"cell_angstrom": [10.5, 10.5, 29.0], "elements": "O O O O O Si Si O O O O O O O Si O O Si O O O Si Si Si Si O O Si O O O Si O Si O O O O O O O Si O O O Si O Si O O Si Si O O Si O Si O O Si Si O O O Si O Si O O Si O Si O O O O Hf Hf O Hf Hf O O O O O O O O Hf O O Hf Hf O Hf O Hf Hf O O O Hf O Hf Hf O Hf O Hf O O O O Hf O Hf Hf O Hf O Hf O Hf O O O O O O O O O O O O O O O Hf Hf Hf O O O C O Ga O Ga Ga O O Ga Ga Ga O O O O O O O C O", "tags": "000100001100000111100001011101001111100100100110101111101101001110011110211212212211111222212122211111211222112122121222111211122212112221212112111111111111111111111", "positions_angstrom": [[8.595, 2.858, 5.387], [7.49, 2.323, 7.697], [4.572, 2.184, 7.981], [3.465, 5.311, 13.257], [8.938, 7.068, 8.638], [7.246, 3.088, 6.288], [4.482, 1.883, 6.392], [7.182, 4.684, 6.571], [1.709, 9.195, 16.986], [5.152, 10.32, 9.372], [0.291, 10.341, 8.051], [3.583, 8.041, 5.935], [9.866, 8.601, 6.345], [5.073, 6.066, 6.499], [10.054, 2.414, 5.989], [8.338, 3.35, 12.066], [1.95, 6.879, 11.823], [4.774, 1.439, 9.399], [0.265, 2.273, 13.18], [5.875, 2.416, 5.708], [7.478, 7.368, 6.537], [3.532, 6.531, 6.539], [8.811, 2.454, 8.619], [3.191, 7.924, 11.815], [6.568, 6.095, 7.074], [8.91, 3.753, 9.524], [3.208, 1.063, 9.845], [0.049, 0.712, 13.715], [2.935, 6.519, 8.06], [3.273, 4.844, 10.315], [10.207, 0.818, 5.651], [3.209, 9.513, 6.523], [2.873, 3.083, 12.212], [9.662, 9.034, 11.915], [6.269, 9.635, 14.54], [0.255, 9.956, 12.721], [8.972, 1.149, 9.545], [2.65, 5.409, 5.725], [6.499, 6.269, 8.695], [5.795, 2.315, 10.245], [4.184, 0.282, 6.147], [2.167, 3.931, 6.266], [0.995, 6.035, 9.598], [8.343, 9.506, 8.164], [10.048, 2.59, 7.599], [7.692, 6.74, 9.652], [6.462, 6.965, 12.959], [9.527, 10.202, 9.061], [8.001, 5.663, 10.811], [0.786, 3.398, 5.563], [3.728, 4.427, 11.885], [6.822, 10.096, 13.073], [9.879, 9.418, 10.375], [2.885, 9.086, 10.724], [0.587, 6.378, 11.147], [2.064, 4.099, 7.901], [3.532, 9.97, 9.55], [9.742, 2.902, 15.617], [1.741, 9.798, 5.927], [8.965, 4.394, 10.973], [8.673, 8.107, 7.369], [3.147, 9.31, 8.125], [10.0, 7.436, 11.789], [4.552, 7.214, 11.225], [5.989, 7.834, 11.679], [3.262, 2.797, 5.862], [2.335, 5.307, 8.972], [7.084, 7.957, 10.49], [3.627, 10.12, 15.682], [2.108, 10.485, 16.104], [8.235, 9.371, 12.584], [0.245, 10.005, 6.461], [3.799, 2.78, 23.168], [1.988, 3.051, 18.942], [0.609, 4.682, 17.629], [1.357, 2.779, 23.228], [8.684, 0.672, 19.209], [2.506, 4.528, 22.803], [9.007, 8.028, 21.214], [9.616, 5.987, 17.706], [10.418, 6.278, 21.704], [9.047, 9.783, 23.164], [3.24, 5.037, 17.21], [10.101, 8.001, 17.556], [1.471, 6.297, 15.131], [2.68, 9.823, 19.283], [9.89, 1.558, 17.714], [9.047, 2.783, 23.167], [6.605, 2.78, 23.221], [2.506, 1.028, 22.802], [6.286, 1.031, 21.403], [8.11, 4.766, 17.309], [7.752, 4.53, 22.795], [0.913, 2.826, 16.889], [1.357, 9.777, 23.227], [10.42, 2.78, 21.698], [9.009, 1.037, 21.21], [6.027, 1.925, 17.974], [8.577, 1.226, 16.118], [7.429, 0.479, 17.651], [0.258, 4.84, 13.962], [5.407, 5.046, 15.132], [2.506, 8.027, 22.804], [7.515, 9.736, 19.892], [3.887, 8.841, 17.608], [5.168, 6.281, 21.694], [6.282, 4.531, 21.404], [7.753, 8.029, 22.796], [5.731, 9.382, 12.08], [3.495, 5.69, 15.365], [3.759, 1.031, 21.216], [7.695, 4.419, 14.321], [6.606, 6.281, 23.22], [3.799, 9.783, 23.174], [7.116, 7.888, 19.353], [3.758, 8.034, 21.217], [1.185, 8.479, 18.913], [7.756, 1.031, 22.794], [1.034, 1.029, 21.412], [10.422, 9.778, 21.697], [5.828, 3.976, 17.716], [7.031, 4.621, 19.178], [10.322, 9.87, 19.597], [5.168, 2.78, 21.695], [4.557, 0.538, 17.977], [4.81, 2.538, 19.596], [2.12, 3.479, 15.348], [1.032, 4.531, 21.417], [1.359, 6.278, 23.235], [3.802, 6.281, 23.171], [5.533, 8.513, 18.451], [6.607, 9.781, 23.222], [5.824, 6.195, 19.667], [8.355, 6.214, 19.276], [9.004, 4.536, 21.212], [3.755, 4.534, 21.214], [9.047, 6.28, 23.175], [6.891, 2.327, 16.064], [1.034, 8.025, 21.415], [3.153, 1.339, 19.154], [5.168, 9.781, 21.698], [2.25, 5.179, 18.829], [2.809, 7.272, 18.524], [6.284, 8.031, 21.405], [7.548, 2.546, 19.305], [9.052, 8.614, 17.0], [10.404, 4.907, 11.504], [6.828, 4.202, 16.046], [0.545, 6.429, 19.422], [1.763, 3.366, 13.586], [9.27, 3.532, 13.896], [6.717, 1.19, 12.907], [9.036, 0.76, 14.243], [6.534, 2.589, 11.836], [4.579, 8.923, 14.577], [6.245, 5.27, 13.475], [2.159, 1.229, 17.171], [1.123, 0.521, 14.942], [7.953, 8.013, 17.251], [3.393, 8.444, 13.313], [4.166, 7.558, 15.885], [5.427, 4.148, 12.156], [9.805, 6.07, 15.553], [0.352, 5.764, 14.909], [9.236, 9.627, 16.321]]}, "run_times": ["melt and quench of 2 cells with the learned potential PET-MAD, 64 runs (165 atoms): 2,053 to 5,381 s each on 4 vCPUs (AMD EPYC, Intel Xeon).", "r²SCAN relaxation, 126 runs (165 atoms): 139 to 1,157 s each on 16 vCPUs (AMD EPYC, Intel Xeon).", "HSE06 single point, 4 runs (165 atoms): 400 to 751 s each on 16 vCPUs (AMD EPYC, Intel Xeon)."]}